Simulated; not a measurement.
{"material": "Al(111) on MgAl₂O₄(001) (spinel structure)", "family": "metal films on oxides and halides", "design": {"metal": "Al(111)", "substrate": "MgAl2O4(001)"}, "interface": "Al(111) on MgAl₂O₄(001) (spinel structure)", "metal_structure": "fcc", "model": "A clean film on a clean face, at 0 K. It is strained to a common cell with at least six of its atoms to a layer, and never to a smaller one or a multiple of that, even where the two lattices match, so it usually meets the face at many different sites. The work of adhesion is the work to part them, or twice the metal's surface energy if that is less. The contact angle follows from it by the Young–Dupré equation.", "method": "r²SCAN+rVV10 with PAW at 450 eV, in the DFT code. The learned potential PET-MAD searched for the face's reconstruction and the film's placing, and DFT relaxed the lowest that it found, with the ceramic's lower half held and the film's outer layers rigid. There is no dipole correction. Each material's crystal and surface energy, and an insulator's band edges, were calculated once beforehand, and aren't among this design's timed runs.", "check_against_measurements": {"summary": "The work of adhesion was compared with published wetting, mostly read at second hand (Harding 1970, Ogino 1973, Li 1992, Gladkikh 2015, and others). Nearly all is of liquid drops, whose works were divided by 0.78, the median ratio of the liquids' measured tensions to the calculated surface energies. On 46 pairs, changes were 0.73 J/m² off, against 0.84 for predicting none, but changes of substrate alone were no better than predicting none, and Fe, Co and Ni on silica came out about 1 J/m² too low. So the least change is supported only for a change of metal. A single contact angle, fitted to all pairs, does better, at 0.60. Pairs that reacted in the laboratory were left out, though some are allowed here, such as Ti on MgO. The angle was not scored, and the height and the barrier are unchecked. Three pairs that were found later, on Y₂O₃ and BaTiO₃, were missed by 0.4 to 0.6 J/m², and leave those figures nearly as they are. Only 16 of the listed crystals were compared, so the rest are unchecked, as are films of Sb, Bi and compounds.", "properties": {"work of adhesion": {"bar": "missed, with an error in a change of 0.73 J/m² where at most 0.45 was allowed, and 73% of signs right where 80% were needed", "least_change_taken_as_resolved": "0.8 J/m²"}}, "failed": {"a work of adhesion's change between two substrates": "an error in a change of 0.68 J/m², against a bar of 0.45 and 0.60 for predicting no change"}}, "warnings": ["This face is polar, so half of its outermost plane was moved to the slab's other side. A real one may be compensated otherwise.", "To fit the cell, the film is strained by over 7% in one direction, far more than a thick film would hold. The work to part is that strained film's, while the metal's surface energy, which sets the contact angle and caps the work of adhesion, is the unstrained one."], "work_of_adhesion_J_per_m2": 0.51, "work_to_part_J_per_m2": 0.51, "work_to_part_before_sides_relax_J_per_m2": 1.08, "work_to_part_by_PET_MAD_J_per_m2": 0.26, "given_back_as_sides_relax_J_per_m2": {"film": 0.26, "ceramic": 0.31}, "contact_angle_degrees": 121, "metal_surface_energy_J_per_m2": 1.03, "ceramic_surface_energy_mean_of_both_faces_J_per_m2": 1.57, "first_layer_above_highest_ceramic_atom_angstrom": 2.42, "first_layer_to_nearest_ceramic_atom": {"Al–Mg": {"least_angstrom": 2.99, "mean_angstrom": 3.61, "film_atoms": 19, "film_atoms_near_the_least": 8, "near_means_within_angstrom": 0.35}, "Al–O": {"least_angstrom": 1.94, "mean_angstrom": 2.94, "film_atoms": 19, "film_atoms_near_the_least": 6, "near_means_within_angstrom": 0.35}, "Al–Al": {"least_angstrom": 2.9, "mean_angstrom": 3.37, "film_atoms": 19, "film_atoms_near_the_least": 12, "near_means_within_angstrom": 0.35}}, "in_the_top_angstrom_of_a_cell_of_the_bare_face": "8 O, 3 Mg and 4 Al", "area_angstrom2": 130.2, "film_principal_strains": [0.0963, -0.0927], "angle_as_laid_between_film_shortest_in_plane_bond_and_face_shortest_repeat_degrees": 15.9, "k_mesh": [3, 2, 1], "electron_barrier_with_HSE06_edges_eV": 2.5, "ceramic_HSE06_gap_on_its_mesh_eV": 7.25, "barrier_range_over_the_middle_atoms_eV": 0.63, "barrier_definition": "The bulk's HSE06 conduction edge, lined up on the electrostatic potential at the slab's middle atoms, less the slab's r²SCAN+rVV10 Fermi level. The range is the span of those atoms' line-ups. That span is between single sites of a thin, relaxed slab, and isn't the mean's error. In 173 test designs the innermost atoms alone moved the mean by at most about 0.25 eV.", "bulk_HSE06_and_r2SCAN_edges_seconds_on_16_CPUs": 7, "structure_relaxed_by_PET_MAD": {"cell_angstrom": [[5.706, 5.706, 0.0], [-11.412, 11.412, 0.0], [0.0, 0.0, 27.081]], "elements": ["Mg", "Mg", "O", "O", "O", "O", "O", "O", "O", "O", "Al", "Al", "Al", "Al", "Al", "Al", "Al", "Al", "O", "O", "O", "O", "O", "O", "O", "O", "Mg", "Mg", "Mg", "Mg", "O", "O", "O", "O", "O", "O", "O", "O", "Al", "Al", "Al", "Al", "Al", "Al", "Al", "Al", "O", "O", "O", "O", "O", "O", "O", "O", "Mg", "Mg", "Mg", "Mg", "O", "O", "O", "O", "O", "O", "O", "O", "Al", "Al", "Al", "Al", "Al", "Al", "Al", "Al", "O", "O", "O", "O", "O", "O", "O", "O", "Mg", "Mg", "Mg", "Mg", "O", "O", "O", "O", "O", "O", "O", "O", "Al", "Al", "Al", "Al", "Al", "Al", "Al", "Al", "O", "O", "O", "O", "O", "O", "O", "O", "Mg", "Mg", "Al", "Al", "Al", "Al", "Al", "Al", "Al", "Al", "Al", "Al", "Al", "Al", "Al", "Al", "Al", "Al", "Al", "Al", "Al", "Al", "Al", "Al", "Al", "Al", "Al", "Al", "Al", "Al", "Al", "Al", "Al", "Al", "Al", "Al", "Al", "Al", "Al", "Al", "Al", "Al", "Al", "Al", "Al", "Al", "Al", "Al", "Al", "Al", "Al", "Al", "Al", "Al", "Al", "Al", "Al", "Al", "Al", "Al", "Al", "Al", "Al", "Al", "Al", "Al", "Al", "Al", "Al", "Al", "Al", "Al", "Al", "Al", "Al", "Al", "Al", "Al"], "positions_angstrom": [[-1.418, 1.421, 5.718], [-7.124, 7.127, 5.718], [-0.004, 11.315, 5.502], [-5.71, 17.021, 5.502], [0.004, 5.427, 5.536], [-5.702, 11.133, 5.536], [-0.007, 8.838, 5.535], [-5.713, 14.544, 5.535], [0.0, 2.95, 5.5], [-5.706, 8.656, 5.5], [-7.097, 15.674, 5.802], [-1.391, 9.968, 5.802], [-1.378, 4.291, 5.783], [-7.084, 9.997, 5.783], [1.39, 4.299, 5.802], [-4.316, 10.005, 5.802], [1.378, 9.973, 5.784], [-4.329, 15.679, 5.784], [2.936, 5.534, 5.738], [-2.77, 11.24, 5.738], [-2.94, 5.535, 5.719], [-8.646, 11.241, 5.719], [2.767, 3.025, 5.738], [-2.94, 8.731, 5.738], [-2.769, 3.024, 5.719], [-8.475, 8.73, 5.719], [-0.001, 7.133, 6.464], [-5.707, 12.839, 6.464], [1.419, 1.432, 5.716], [-4.287, 7.138, 5.716], [1.6, 4.295, 7.634], [-4.106, 10.001, 7.634], [-4.114, 4.265, 7.608], [-9.82, 9.971, 7.608], [4.105, 4.264, 7.634], [-1.601, 9.97, 7.634], [-1.593, 4.294, 7.608], [-7.299, 10.0, 7.608], [-8.536, 14.266, 7.757], [-2.83, 8.56, 7.757], [2.826, 8.565, 7.715], [-2.88, 14.271, 7.715], [-2.826, 5.7, 7.714], [-8.533, 11.407, 7.714], [2.828, 5.705, 7.757], [-2.878, 11.411, 7.757], [-1.541, 7.128, 7.762], [-7.247, 12.835, 7.762], [4.064, 7.136, 7.731], [-1.642, 12.842, 7.731], [-4.065, 7.128, 7.731], [-9.771, 12.834, 7.731], [1.539, 7.137, 7.762], [-4.167, 12.843, 7.762], [-0.0, 9.986, 8.686], [-5.706, 15.692, 8.686], [-0.0, 4.28, 8.686], [-5.706, 9.986, 8.686], [-2.837, 8.355, 9.658], [-8.56, 14.046, 9.645], [2.846, 8.45, 9.601], [-2.856, 14.14, 9.597], [-2.848, 5.829, 9.598], [-8.552, 11.521, 9.6], [2.851, 5.924, 9.644], [-2.868, 11.615, 9.656], [-9.993, 12.824, 9.61], [-4.281, 7.115, 9.602], [1.425, 7.159, 9.649], [-4.305, 12.841, 9.653], [-1.402, 7.128, 9.652], [-7.132, 12.811, 9.648], [-1.419, 1.438, 9.61], [-7.13, 7.149, 9.6], [-0.047, 2.694, 9.768], [-5.723, 8.409, 9.773], [0.043, 8.444, 9.855], [-5.682, 14.093, 9.78], [-0.029, 5.874, 9.785], [-5.754, 11.525, 9.858], [0.046, 0.156, 9.773], [-5.688, 5.855, 9.776], [2.874, 5.715, 11.695], [-2.884, 11.5, 11.715], [-2.895, 4.288, 10.787], [-8.517, 9.974, 10.782], [-1.247, 7.196, 11.614], [-7.019, 12.913, 11.61], [-1.269, 1.375, 11.599], [-6.989, 7.093, 11.546], [1.27, 1.483, 11.598], [-4.419, 7.178, 11.547], [1.313, 7.062, 11.607], [-4.458, 12.777, 11.605], [0.023, 5.696, 11.64], [-5.8, 11.474, 11.759], [-5.68, 17.123, 11.645], [0.017, 11.467, 11.648], [0.089, 8.504, 11.749], [-5.734, 14.278, 11.63], [-0.026, 2.852, 11.63], [-5.719, 8.512, 11.64], [1.257, 4.262, 11.76], [-4.357, 9.9, 12.057], [1.182, 10.031, 11.968], [-4.433, 15.626, 11.923], [-1.348, 10.065, 12.056], [-6.965, 15.709, 11.764], [-1.273, 4.326, 11.931], [-6.889, 9.941, 11.966], [-2.822, 8.468, 11.714], [2.829, 2.848, 11.698], [5.256, 8.315, 14.862], [9.177, 11.239, 14.795], [7.946, 8.663, 14.827], [4.014, 10.351, 13.774], [2.53, 8.046, 14.747], [6.455, 11.037, 14.698], [2.828, 12.851, 14.685], [1.316, 10.34, 13.961], [5.508, 13.615, 14.696], [0.027, 12.841, 14.543], [4.228, 15.961, 14.05], [-1.315, 15.309, 13.957], [-2.756, 12.828, 14.604], [1.464, 15.39, 14.053], [-2.512, 17.574, 14.721], [-4.006, 15.268, 13.752], [0.251, 17.735, 14.699], [-5.248, 17.274, 14.833], [-0.722, 20.298, 14.745], [6.502, 9.344, 17.049], [4.908, 6.558, 17.06], [9.21, 9.583, 17.057], [5.132, 11.676, 16.969], [3.792, 9.018, 17.03], [7.884, 11.979, 17.029], [4.08, 14.14, 16.953], [2.432, 11.304, 16.948], [1.087, 8.738, 16.984], [1.392, 13.782, 16.874], [-0.26, 11.035, 16.822], [0.116, 16.103, 16.921], [-1.312, 13.513, 16.892], [2.773, 16.438, 16.762], [-1.036, 18.558, 16.963], [-2.557, 15.866, 16.953], [1.675, 18.881, 16.962], [-3.764, 18.296, 17.009], [-5.215, 15.568, 17.028], [7.774, 10.317, 19.278], [6.272, 7.614, 19.278], [4.771, 4.911, 19.278], [6.573, 12.72, 19.278], [5.071, 10.017, 19.278], [3.57, 7.314, 19.278], [5.372, 15.122, 19.278], [3.87, 12.419, 19.278], [2.368, 9.716, 19.278], [2.669, 14.822, 19.278], [1.167, 12.119, 19.278], [1.467, 17.224, 19.278], [-0.034, 14.521, 19.278], [-1.536, 11.818, 19.278], [0.266, 19.627, 19.278], [-1.236, 16.924, 19.278], [-2.737, 14.221, 19.278], [-2.437, 19.326, 19.278], [-3.938, 16.624, 19.278], [4.971, 8.315, 21.581], [9.176, 11.318, 21.581], [7.674, 8.615, 21.581], [3.77, 10.717, 21.581], [2.268, 8.014, 21.581], [6.473, 11.018, 21.581], [2.569, 13.12, 21.581], [1.067, 10.417, 21.581], [5.272, 13.42, 21.581], [-0.134, 12.82, 21.581], [4.07, 15.823, 21.581], [-1.336, 15.222, 21.581], [-2.837, 12.519, 21.581], [1.367, 15.522, 21.581], [-2.537, 17.625, 21.581], [-4.038, 14.922, 21.581], [0.166, 17.925, 21.581], [-5.24, 17.324, 21.581], [-1.035, 20.328, 21.581]]}, "structure_relaxed_by_DFT": {"cell_angstrom": [[5.706, 5.706, 0.0], [-11.412, 11.412, 0.0], [0.0, 0.0, 27.081]], "elements": ["Mg", "Mg", "O", "O", "O", "O", "O", "O", "O", "O", "Al", "Al", "Al", "Al", "Al", "Al", "Al", "Al", "O", "O", "O", "O", "O", "O", "O", "O", "Mg", "Mg", "Mg", "Mg", "O", "O", "O", "O", "O", "O", "O", "O", "Al", "Al", "Al", "Al", "Al", "Al", "Al", "Al", "O", "O", "O", "O", "O", "O", "O", "O", "Mg", "Mg", "Mg", "Mg", "O", "O", "O", "O", "O", "O", "O", "O", "Al", "Al", "Al", "Al", "Al", "Al", "Al", "Al", "O", "O", "O", "O", "O", "O", "O", "O", "Mg", "Mg", "Mg", "Mg", "O", "O", "O", "O", "O", "O", "O", "O", "Al", "Al", "Al", "Al", "Al", "Al", "Al", "Al", "O", "O", "O", "O", "O", "O", "O", "O", "Mg", "Mg", "Al", "Al", "Al", "Al", "Al", "Al", "Al", "Al", "Al", "Al", "Al", "Al", "Al", "Al", "Al", "Al", "Al", "Al", "Al", "Al", "Al", "Al", "Al", "Al", "Al", "Al", "Al", "Al", "Al", "Al", "Al", "Al", "Al", "Al", "Al", "Al", "Al", "Al", "Al", "Al", "Al", "Al", "Al", "Al", "Al", "Al", "Al", "Al", "Al", "Al", "Al", "Al", "Al", "Al", "Al", "Al", "Al", "Al", "Al", "Al", "Al", "Al", "Al", "Al", "Al", "Al", "Al", "Al", "Al", "Al", "Al", "Al", "Al", "Al", "Al", "Al"], "positions_angstrom": [[-1.418, 1.421, 5.718], [-7.124, 7.127, 5.718], [-0.004, 11.315, 5.502], [-5.71, 17.021, 5.502], [0.004, 5.427, 5.536], [-5.702, 11.133, 5.536], [-0.007, 8.838, 5.535], [-5.713, 14.544, 5.535], [0.0, 2.95, 5.5], [-5.706, 8.656, 5.5], [-7.097, 15.674, 5.802], [-1.391, 9.968, 5.802], [-1.378, 4.291, 5.783], [-7.084, 9.997, 5.783], [1.39, 4.299, 5.802], [-4.316, 10.005, 5.802], [1.378, 9.973, 5.784], [-4.329, 15.679, 5.784], [2.936, 5.534, 5.738], [-2.77, 11.24, 5.738], [-2.94, 5.535, 5.719], [-8.646, 11.241, 5.719], [2.767, 3.025, 5.738], [-2.94, 8.731, 5.738], [-2.769, 3.024, 5.719], [-8.475, 8.73, 5.719], [-0.001, 7.133, 6.464], [-5.707, 12.839, 6.464], [1.419, 1.432, 5.716], [-4.287, 7.138, 5.716], [1.6, 4.295, 7.634], [-4.106, 10.001, 7.634], [-4.114, 4.265, 7.608], [-9.82, 9.971, 7.608], [4.105, 4.264, 7.634], [-1.601, 9.97, 7.634], [-1.593, 4.294, 7.608], [-7.299, 10.0, 7.608], [-8.536, 14.266, 7.757], [-2.83, 8.56, 7.757], [2.826, 8.565, 7.715], [-2.88, 14.271, 7.715], [-2.826, 5.7, 7.714], [-8.533, 11.407, 7.714], [2.828, 5.705, 7.757], [-2.878, 11.411, 7.757], [-1.541, 7.128, 7.762], [-7.247, 12.835, 7.762], [4.064, 7.136, 7.731], [-1.642, 12.842, 7.731], [-4.065, 7.128, 7.731], [-9.771, 12.834, 7.731], [1.539, 7.137, 7.762], [-4.167, 12.843, 7.762], [0.0, 9.986, 8.686], [-5.706, 15.692, 8.686], [0.0, 4.28, 8.686], [-5.706, 9.986, 8.686], [-2.839, 8.356, 9.65], [-8.558, 14.044, 9.638], [2.844, 8.453, 9.597], [-2.856, 14.145, 9.594], [-2.85, 5.825, 9.593], [-8.55, 11.516, 9.596], [2.852, 5.924, 9.636], [-2.866, 11.614, 9.649], [-9.992, 12.824, 9.621], [-4.281, 7.114, 9.609], [1.426, 7.16, 9.658], [-4.301, 12.842, 9.661], [-1.406, 7.128, 9.661], [-7.132, 12.809, 9.658], [-1.42, 1.438, 9.622], [-7.131, 7.149, 9.61], [-0.046, 2.692, 9.757], [-5.722, 8.406, 9.762], [0.039, 8.442, 9.843], [-5.68, 14.093, 9.769], [-0.028, 5.875, 9.768], [-5.746, 11.526, 9.842], [0.047, 0.154, 9.758], [-5.689, 5.855, 9.766], [2.876, 5.702, 11.689], [-2.877, 11.492, 11.712], [-2.895, 4.288, 10.804], [-8.516, 9.976, 10.805], [-1.252, 7.189, 11.591], [-7.012, 12.904, 11.589], [-1.267, 1.366, 11.576], [-6.988, 7.086, 11.535], [1.269, 1.472, 11.576], [-4.42, 7.178, 11.536], [1.308, 7.056, 11.586], [-4.452, 12.774, 11.589], [0.025, 5.682, 11.61], [-5.782, 11.451, 11.73], [-5.681, 17.109, 11.614], [0.019, 11.453, 11.627], [0.079, 8.51, 11.731], [-5.732, 14.277, 11.615], [-0.024, 2.848, 11.617], [-5.72, 8.518, 11.622], [1.259, 4.257, 11.727], [-4.365, 9.913, 12.03], [1.176, 10.028, 11.959], [-4.445, 15.628, 11.929], [-1.342, 10.056, 12.042], [-6.963, 15.702, 11.732], [-1.258, 4.323, 11.922], [-6.882, 9.937, 11.961], [-2.829, 8.466, 11.716], [2.832, 2.842, 11.695], [5.243, 8.295, 14.827], [9.25, 11.221, 14.768], [7.927, 8.676, 14.782], [4.009, 10.351, 13.78], [2.533, 8.017, 14.732], [6.503, 11.017, 14.652], [2.853, 12.918, 14.667], [1.324, 10.324, 13.995], [5.538, 13.595, 14.672], [0.065, 12.796, 14.534], [4.219, 15.891, 14.061], [-1.298, 15.295, 13.997], [-2.686, 12.757, 14.582], [1.464, 15.362, 14.064], [-2.425, 17.625, 14.667], [-3.977, 15.233, 13.768], [0.335, 17.749, 14.676], [-5.154, 17.291, 14.821], [-0.737, 20.276, 14.723], [6.488, 9.372, 16.991], [4.874, 6.571, 16.993], [9.198, 9.578, 17.004], [5.044, 11.671, 16.868], [3.797, 9.063, 16.973], [7.83, 11.961, 16.965], [4.1, 14.183, 16.903], [2.349, 11.277, 16.853], [1.105, 8.753, 16.943], [1.414, 13.794, 16.864], [-0.325, 11.001, 16.752], [0.046, 16.056, 16.831], [-1.291, 13.518, 16.858], [2.7, 16.439, 16.736], [-1.024, 18.546, 16.925], [-2.608, 15.842, 16.847], [1.69, 18.929, 16.901], [-3.763, 18.308, 16.964], [-5.243, 15.587, 16.98], [7.77, 10.334, 19.22], [6.269, 7.632, 19.22], [4.767, 4.929, 19.22], [6.569, 12.737, 19.22], [5.067, 10.034, 19.22], [3.566, 7.331, 19.22], [5.368, 15.14, 19.22], [3.866, 12.437, 19.22], [2.364, 9.734, 19.22], [2.665, 14.839, 19.22], [1.163, 12.136, 19.22], [1.464, 17.242, 19.22], [-0.038, 14.539, 19.22], [-1.54, 11.836, 19.22], [0.262, 19.644, 19.22], [-1.239, 16.942, 19.22], [-2.741, 14.239, 19.22], [-2.441, 19.344, 19.22], [-3.942, 16.641, 19.22], [4.967, 8.332, 21.523], [9.172, 11.336, 21.523], [7.67, 8.633, 21.523], [3.766, 10.735, 21.523], [2.264, 8.032, 21.523], [6.469, 11.035, 21.523], [2.565, 13.138, 21.523], [1.063, 10.435, 21.523], [5.268, 13.438, 21.523], [-0.138, 12.837, 21.523], [4.066, 15.84, 21.523], [-1.339, 15.24, 21.523], [-2.841, 12.537, 21.523], [1.364, 15.54, 21.523], [-2.541, 17.642, 21.523], [-4.042, 14.939, 21.523], [0.162, 17.943, 21.523], [-5.244, 17.342, 21.523], [-1.039, 20.345, 21.523]]}, "run_times": ["search of a film's placings with PET-MAD (188 atoms): 185 s on 16 vCPUs (AMD EPYC).", "r²SCAN+rVV10 relaxation of a slab, 5 runs (76 to 188 atoms): 63 to 351 s each on 16 vCPUs (AMD EPYC, Intel Xeon).", "r²SCAN+rVV10 levels of a slab (188 atoms): 62 s on 16 vCPUs (AMD EPYC)."]}